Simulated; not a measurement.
{"formula": "(O2)SnF5", "space_group": "C2", "property": "orbital make-up of the electronic states", "method": {"name": "r²SCAN+rVV10, with Löwdin's projections of the states", "program": "our DFT code", "known_error": "In our tests on 61 crystals, our DFT code and VASP agreed within 0.05 eV on a centre and 1 point on a share nine times in ten, but another choice of orbitals often changes a share by 10 to 60% of itself, and typically moves a centre by 0.1 eV, or by 0.3 for an early metal's d and 0.7 for a metal's p."}, "notes": ["Our DFT code projects the states on free atoms' orbitals, made orthogonal by Löwdin's method, and our own script averages over energy, so counts and shares are approximate.", "A shell's centre is the mean energy of the middle 80% of its filled states, over all its element's atoms, and its marks are the means around their 10% and 90% points. Its count includes its share of the bonds, so a formally empty shell has one too.", "What a shell has below the lowest energy that is counted, as in the 2s bands of N, O and F, is left out, so its count can be short.", "Energies are from the valence-band top, and states are counted down to −12 eV, or −17 for Sn 5s. A shell may have gaps between its marks, so its centre is a mean and needn't be a level. Weight in a distant band can pull a mark far out, and the centre too.", "The shares of the highest filled and the lowest empty state are means over any states that are degenerate with them. Those within 0.3 eV can differ, since a flatter band nearby can outweigh that state.", "The rest of the states lies in shells that aren't named, such as most elements' outer s, or in no orbital, as between the atoms.", "These states are calculated without spin–orbit coupling, which would split Sn 5p.", "The remaining notes are on the crystal's structure and ground state.", "Where the moments lie on non-metals, the gap in r²SCAN+rVV10 can be far narrower than a hybrid functional's.", "r²SCAN+rVV10 can choose the wrong magnetic order, or give one to a crystal that really has none."], "caution": "The crystal's structure or ground state is in some doubt; see the notes after the results.", "values": {"filled_shells": {"Sn 5s": {"electrons_per_atom": 0.5, "centre_eV": -5.64, "lower_mark_eV": -6.5, "upper_mark_eV": -3.5}, "Sn 5p": {"electrons_per_atom": 0.6, "centre_eV": -3.26, "lower_mark_eV": -5.6, "upper_mark_eV": -1.6}, "O 2p": {"electrons_per_atom": 3.4, "centre_eV": -6.65, "lower_mark_eV": -8.6, "upper_mark_eV": -0.5}, "F 2p": {"electrons_per_atom": 5.6, "centre_eV": -1.62, "lower_mark_eV": -3.8, "upper_mark_eV": -0.6}}, "shares_within_0.3_eV_of_the_valence_band_top_percent": {"O 2p": 72, "F 2p": 28}, "shares_within_0.3_eV_of_the_conduction_band_bottom_percent": {"O 2p": 78, "F 2p": 21, "the rest": 1}, "shares_of_the_highest_filled_state_percent": {"O 2p": 71, "F 2p": 29, "the rest": 1}, "shares_of_the_lowest_empty_state_percent": {"O 2p": 81, "F 2p": 18, "the rest": 1}, "other_spins_edge_below_the_valence_band_top_eV": 0.39, "other_spins_edge_above_the_conduction_band_bottom_eV": 0.66, "top_and_bottom_have_opposite_spins": false}, "structure": {"cell": {"a": 9.008, "b": 4.094, "c": 6.628, "beta": 117.82}, "sites": [["Sn", "2a", 0, 0, 0], ["O", "2b", 0, 0.5297, 0.5], ["O", "2b", 0, 0.8076, 0.5], ["F", "2a", 0, 0.4984, 0], ["F", "4c", 0.1397, -0.0063, 0.843], ["F", "4c", 0.1917, 0.9956, 0.2969]], "relaxed_in": "r²SCAN+rVV10", "starting_structure": "a calculated one from the Alexandria database"}, "ground_state": {"method": "r²SCAN+rVV10", "program": "our DFT code", "energy_above_hull_meV_per_atom": 0, "magnetic_order": "ferromagnetic", "kind_of_order_is_decided_in_this_method": false}, "notes_on_the_results": {"notes": ["The remaining notes are on the crystal's structure and ground state.", "The magnetic order is undecided, since the lowest states are too close to rank with confidence."]}, "run_times": {"this_property": ["Our DFT code, r²SCAN+rVV10 single point with density of states (8 atoms, 7×7×7 k-mesh, 16×16×16 k-mesh for the density of states, spin-polarised): 64 s on 16 vCPUs (AMD EPYC)."]}}